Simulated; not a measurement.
{"formula": "Ca2Ce3PuN6", "space_group": "C2/m", "property": "relaxed structure and formation energy", "method": {"name": "r²SCAN", "program": "dft", "known_error": "On compounds of Pa to Cm in our tests, with or without rVV10, it missed over 50 measured formation enthalpies by 0.07 to 0.08 eV per atom and 147 volumes by 2.2% on average."}, "notes": ["A learned potential took the relaxation's first steps, and DFT finished it. No distortion of lower symmetry was looked for, except any that an order of spins or orbitals brings, so the crystal may be unstable against one.", "The values with spin–orbit coupling rest on a further run, with no atom moved and the spins started along c. All the others leave it out. With Pa to Cm we haven't tested the coupling's effect on the formation energy against measurement, and it can differ much between functionals and between programs.", "The hull is built from a list of measured and predicted phases of these elements, in the same method. Most of those were relaxed by a learned potential and then loosely by DFT, which in a few left the potential's cell as it was.", "In our tests the cohesive energies of Th to Cm missed by up to 1 eV per atom.", "The density takes Pu's mass number as 244.", "The states at the Fermi level are averaged over about 0.1 eV.", "A label such as Ce1 counts that element's sites, in the structure's order.", "The formation energy is relative to fcc Ca, fcc Ce, distorted δ-Pu (not its usual form, antiferromagnetic in r²SCAN, unlike the real metal) and N₂ molecules.", "Our list of phases has no other structure of this formula, so none was compared.", "r²SCAN leaves the 4f electron of trivalent Ce at the Fermi level, which can make an insulator a metal. A partly filled 4f shell has several states in r²SCAN, and a calculation can end in one that is up to 0.1 eV per atom above the lowest.", "A partly filled 5f shell has several states in r²SCAN, and a calculation can end in one that is up to 0.1 eV per atom above the lowest, with another gap and another ranking of the magnetic orders. In our tests, r²SCAN's volumes for metals with moments on plutonium ran from 6% too small to 10% too large.", "The moments on plutonium are the spins alone, without the orbital moment, which opposes the spin and is usually as large or larger. The real moments on plutonium, and their order, may be quite different, and in many such metals they vanish. With five 5f electrons plutonium's real moment is about 1 μB at most, and with six it is zero, so a larger spin here doesn't mean a larger real moment.", "Plutonium has no stable isotope, so this crystal is radioactive.", "DFT can miss strong correlation in the 5f bands of plutonium, so the real states at the Fermi level may be quite different.", "r²SCAN can give a metal moments that are too large, or that the real one lacks, and can choose the wrong order.", "The moment on Ce is the spin alone, without the orbital moment, which opposes the spin and is usually larger."], "structure": {"cell": {"a": 6.166, "b": 10.673, "c": 6.133, "beta": 109.52}, "sites": [["Ca", "4g", 0, 0.1663, 0], ["Ce", "2c", 0, 0, 0.5], ["Ce", "4h", 0, 0.3325, 0.5], ["Pu", "2b", 0, 0.5, 0], ["N", "4i", 0.272, 0, 0.263], ["N", "8j", 0.245, 0.3426, 0.2625]], "relaxed_in": "r²SCAN", "before_relaxation": {"source": "a calculated one from the Alexandria database", "space_group": "C2/m", "cell": {"a": 6.169, "b": 10.67, "c": 6.115, "beta": 109.62}, "sites": [["Ca", "4g", 0, 0.1663, 0], ["Ce", "2c", 0, 0, 0.5], ["Ce", "4h", 0, 0.3326, 0.5], ["Pu", "2b", 0, 0.5, 0], ["N", "4i", 0.2745, 0, 0.2612], ["N", "8j", 0.2421, 0.3442, 0.2596]]}}, "values": {"formation_energy_eV_per_atom": -1.55, "energy_above_hull_meV_per_atom": 14, "cohesive_energy_eV_per_atom": 5.56, "band_gap_eV": 0.0, "states_at_fermi_level_per_eV_per_atom": 0.8, "unenhanced_sommerfeld_coefficient_mJ_per_K2_per_mol_of_atoms": 1.88, "density_g_per_cm3": 7.23, "volume_Å3_per_atom": 15.85, "magnetic_order": "ferromagnetic", "kind_of_order_is_decided_in_this_method": true, "net_moment_μB_per_formula_unit": 6.0, "formation_energy_with_spin_orbit_eV_per_atom": -1.56, "band_gap_with_spin_orbit_eV": 0.0, "states_at_fermi_level_with_spin_orbit_per_eV_per_atom": 0.87, "dimensions_of_bonding": 3, "is_polar": false, "nearest_neighbours_Å": {"Ce–N": 2.43, "Pu–N": 2.46, "Ca–N": 2.6}, "neighbours": {"Ca": "6 N (4 at 2.60 and 2 at 2.61 Å) [CaN₆ octahedron, angles 88 to 94°]", "Ce1": "6 N (4 at 2.43 and 2 at 2.56 Å), 4 Ca at 3.54 Å, 2 Pu at 3.55 Å and 6 Ce (2 at 3.55 and 4 at 3.56 Å) [CeN₆ octahedron, angles 86 to 94°]", "Ce2": "6 N (4 at 2.43 and 2 at 2.56 Å), 4 Ca (2 at 3.54 and 2 at 3.55 Å), 6 Ce (3 at 3.55, 2 at 3.56 and 1 at 3.57 Å) and 2 Pu at 3.55 Å [CeN₆ octahedron, angles 85 to 94°]", "Pu": "6 N (4 at 2.46 and 2 at 2.47 Å), 6 Ce at 3.55 Å and 6 Ca at 3.56 Å [PuN₆ octahedron, angles 86 to 94°]", "N1": "3 Ce (2 at 2.43 and 1 at 2.56 Å), 1 Pu at 2.47 Å and 2 Ca at 2.60 Å", "N2": "3 Ce (2 at 2.43 and 1 at 2.56 Å), 1 Pu at 2.46 Å and 2 Ca at 2.60 and 2.61 Å"}, "shortest_distances_of_other_pairs_Å": {"Ca–Ca": 3.55}, "lowest_mixture_of_other_formulas": [{"formula": "CaCeN2", "space_group": "R-3m", "share_of_atoms": 0.667, "formation_energy_eV_per_atom": -1.522, "structure_is_by_analogy": true}, {"formula": "CePuN2", "space_group": "R-3m", "share_of_atoms": 0.333, "formation_energy_eV_per_atom": -1.648, "structure_is_by_analogy": true}], "energy_above_that_mixture_meV_per_atom": 14}, "notes_on_the_results": {"notes": ["Through its 6 N, Ca shares edges with 3 Ca, 6 Ce and 3 Pu, and corners with 6 Ce. Through its 6 N, each Ce shares edges with 4 Ca, 6 Ce and 2 Pu, and corners with 4 Ca and 2 Pu. Through its 6 N, Pu shares edges with 6 Ca and 6 Ce, and corners with 6 Ce."]}, "run_times": {"relaxation_and_ground_state": ["The learned potential PET-OMat, first guess at the structure, which DFT may not use (12 atoms): 11 s on 4 vCPUs (AMD EPYC).", "r²SCAN single point (12 atoms, 60 k-points, spin-polarised): 95 s on 4 vCPUs (Intel Xeon).", "r²SCAN single point, 22 runs (spin-polarised): from 24 s (12 atoms, 288 k-points, light settings) to 11 min (24 atoms, 147 k-points, light settings) on 16 vCPUs, summing to 90 min.", "r²SCAN single point (24 atoms, 144 k-points, spin-polarised, light settings): 8.8 min on 32 vCPUs (Intel Xeon).", "r²SCAN relaxation (12 atoms, 6×6×6 k-mesh, spin-polarised, 8 steps): 2.8 min on 16 vCPUs (Intel Xeon).", "r²SCAN single point with band energies, 2 runs (12 atoms, 8×8×8 k-mesh, spin-polarised): 1.9 min (bands at 320 k-points) and 1.9 min (bands at 12 k-points) on 16 vCPUs (Intel Xeon).", "r²SCAN single point with density of states (12 atoms, 5×5×5 k-mesh, 10×10×10 k-mesh for the density of states, spin-polarised): 87 s on 16 vCPUs (Intel Xeon).", "r²SCAN+SOC single point with density of states (12 atoms, 5×5×5 k-mesh, 10×10×10 k-mesh for the density of states): 8.3 min on 16 vCPUs (Intel Xeon).", "Together these used 33 vCPU-hours."]}}